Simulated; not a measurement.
{"formula": "Mg4GaSn2", "space_group": "I4/mmm", "property": "Mössbauer parameters", "of": {"nucleus": "119Sn"}, "method": {"name": "r²SCAN", "program": "dft", "known_error": "In our tests its isomer shifts missed 27 measured ones by 0.12 mm/s on average, and its splittings were typically a quarter off, and too large for tin(II)."}, "notes": ["The parameters are for atoms at rest. Velocities are for the γ ray of 23.87 keV. The splitting has the sign of eQVzz, for the excited level's tabulated quadrupole moment Q of −132 mb (Stone, IAEA, INDC(NDS)-0833, 2021).", "The isomer shift is against CaSnO₃ or SnO₂, from the density at the nucleus by a straight line that is fitted to the measured shifts of 27 sites. How well it ranks similar crystals hasn't been tested.", "Spin–orbit coupling is left out, which can move the gradients at and beside Sn. In our tests it moved some heavy elements' by next to nothing, and Bi's in Bi₂Se₃ by over half.", "The remaining notes are on the crystal's structure and ground state.", "r²SCAN puts grey tin, the reference for Sn, about 0.1 eV per atom too far below white tin, the metal (against the real difference in Mehl et al., arXiv:2010.07168). So a metal's formation energy can be about 0.1 eV too high for each Sn atom, as our fit to measured intermetallics also finds, with a wide scatter. That changes its energy above the hull only where elemental Sn is a competing phase."], "structure": {"cell": {"a": 6.63, "c": 7.485}, "sites": [["Mg", "8f", 0.25, 0.25, 0.25], ["Ga", "2a", 0, 0, 0], ["Sn", "4c", 0, 0.5, 0]], "relaxed_in": "r²SCAN", "starting_structure": "a calculated one from the Alexandria database"}, "values": {"sites": {"Sn": {"isomer_shift_mm_per_s": 2.18, "quadrupole_splitting_mm_per_s": 1.22, "Vzz_1e21_V_per_m2": -14.6, "asymmetry": 0.14, "Vzz_axis": "at right angles to c"}}}, "ground_state": {"method": "r²SCAN", "program": "dft", "energy_above_hull_meV_per_atom": 153, "magnetic_order": "none"}, "notes_on_the_results": {"notes": ["By Löwdin's projections, Sn's valence shell holds 1.74 s and 3.80 p electrons, of which the p orbital along the axis of Vzz holds 1.49 electrons, and the two across it 1.15 each on average. These counts move charge from anions to cations, so they compare only between sites with like neighbours, and to about 0.03 electron. In our tests such counts followed large changes of a gradient, but not always those of about 10%. In a few test crystals an s electron was worth about +3.6 mm/s of shift, and a p electron −0.4."]}, "run_times": {"this_property": ["r²SCAN single point with electric field gradients (7 atoms, 2,400 k-points): 11 s on 16 vCPUs (Intel Xeon).", "r²SCAN single point with electric field gradients (7 atoms, 11×11×11 k-mesh): 23 s on 4 vCPUs (Intel Xeon).", "r²SCAN single point (7 atoms, 576 k-points): 17 s on 4 vCPUs (Intel Xeon).", "Together these used 5.6 vCPU-minutes."]}}